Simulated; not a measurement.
{"formula": "Tl2GeOS2", "space_group": "P-1", "property": "refractive index and optical absorption", "method": {"name": "r²SCAN+rVV10 by independent particles, moved to HSE06's gap, without excitons, local fields, phonons or spin–orbit coupling", "program": "dft", "known_error": "In our tests on 54 crystals with direct gaps over 1.2 eV, it missed the refractive index measured below the gap by 3% on average, while Abbe numbers were about a quarter too high, and absorption near the edge was often only half the measured."}, "notes": ["If p, d or f levels of Tl form a band edge, spin–orbit coupling mixes them, which can brighten a weak or forbidden transition, though not one that parity forbids, and can shrink the spread between polarisations.", "The onsets share the error of HSE06's gap. In our tests on 56 compounds of Tl, Pb or Bi, HSE06 without spin–orbit coupling missed the measured gap by 0.5 eV on average, and was usually too wide.", "Coordinates of k are in the reciprocal axes of the conventional cell.", "The remaining notes are on the crystal's structure and ground state.", "The gap in r²SCAN+rVV10 is typically 20 to 30% too narrow, by our tests.", "With spin–orbit coupling a gap in r²SCAN+rVV10 is usually too narrow, so it needn't be nearer the real one than the gap without."], "caution": "Some of these results are doubtful; see the notes after them.", "values": {"refractive_index_at_long_wavelengths": 2.49, "electronic_permittivity": 6.2, "refractive_index_at_589_nm": 2.68, "refractive_index_at_589_nm_by_polarisation": {"at 19° from a": 2.61, "at 7° from c": 2.68, "at 14° from b": 2.76}, "birefringence_at_long_wavelengths": 0.136, "birefringence_at_589_nm": 0.152, "abbe_number": 9.4, "onset_of_direct_absorption_at_1_per_μm_eV": 3.0, "onset_above_band_gap_eV": 0.23, "onset_of_direct_absorption_at_10_per_μm_eV": 3.34, "direct_absorption_at_589_nm_per_μm": 0, "efficiency_of_an_ideal_solar_cell_0.5_μm_thick_by_direct_absorption_percent": 4.3}, "structure": {"cell": {"a": 6.617, "b": 6.961, "c": 7.521, "alpha": 85.87, "beta": 69.59, "gamma": 63.7}, "sites": [["Tl", "2i", 0.103, 0.0749, 0.1549], ["Tl", "2i", 0.2286, 0.3368, 0.6719], ["Ge", "2i", 0.421, 0.4616, 0.1794], ["O", "2i", 0.2975, 0.546, 0.9885], ["S", "2i", 0.2484, 0.7163, 0.4074], ["S", "2i", 0.5391, 0.854, 0.7408]], "relaxed_in": "r²SCAN+rVV10", "starting_structure": "a calculated one from the Open Quantum Materials Database"}, "ground_state": {"method": "r²SCAN+rVV10", "program": "dft", "energy_above_hull_meV_per_atom": 58, "magnetic_order": "none"}, "notes_on_the_results": {"notes": ["Every transition is moved up by 0.45 eV, which makes the least direct gap 2.94 eV, as in HSE06. The band gap in HSE06 is 2.77 eV, and without phonons nothing is absorbed between the two.", "The transition across r²SCAN+rVV10's least direct gap, at a point near k = (0.49, 0.24, 0.09), is weak: its Kane energy 2|p|²/m is 0.48 eV, as a mean over polarisations. The first transition at that point whose mean Kane energy is 1 eV or more lies 0.44 eV higher.", "Some polarisation reaches 1 per μm at 2.97 eV, and at 3.10 eV all of them do, a spread of 0.13 eV. The first polarisation lies at 27° from b and the last at 41° from c, 84° apart.", "Up to 10 eV, the mean ε₂, smoothed by 0.1 eV, has a peak of 10 at 4.5 eV.", "Sunlight (AM1.5G) offers 3.3 mA/cm² above the band gap of 2.77 eV, of which a film 500 nm thick on a mirror, with no reflection at its front, absorbs 1.9 by direct transitions. With only the radiative loss of a perfect absorber with that gap, a film's efficiency would be 4.3%.", "Spin–orbit coupling, which is left out, narrows the least direct gap by 0.19 eV, and may move the onsets by as much."]}, "run_times": {"this_property": ["HSE06 single point with band energies (12 atoms, 48 k-points, bands at 6 k-points): 41 s on 16 vCPUs (Intel Xeon).", "r²SCAN+rVV10 single point with independent-particle optics (12 atoms, 80 k-points, 112 bands, k·p interpolation between the k-points): 13 s on 16 vCPUs (AMD EPYC).", "r²SCAN+rVV10 single point with independent-particle optics (12 atoms, 80 k-points, 1 k-point for the optics, 21 empty bands): 23 s on 16 vCPUs (Intel Xeon).", "Together these used 21 vCPU-minutes."]}}